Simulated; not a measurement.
{"formula": "Pt3CuAs8", "space_group": "R-3", "property": "relaxed structure and formation energy", "method": {"name": "r²SCAN", "program": "dft", "known_error": "On compounds other than oxides and halides in our tests, it missed measured formation enthalpies by 0.06 eV per atom and volumes by 1.6% on average. Its competing phases and elements may have used any of our builds. Put on one zero, their energies agreed within 0.13 meV per atom in nine of ten, but about one magnetic run in fifty ended in another state."}, "notes": ["A learned potential took the relaxation's first steps, and DFT finished it. No distortion of lower symmetry was looked for, except any that an order of spins or orbitals brings, so the crystal may be unstable against one.", "The values with spin–orbit coupling rest on a further run, with no atom moved. All the others leave it out.", "The hull is built from a list of measured and predicted phases of these elements, in the same method. Most of those were relaxed by a learned potential and then loosely by DFT, which in a few left the potential's cell as it was.", "In our tests the cohesive energies of 22 transition metals missed by 0.4 eV per atom on average, and a compound carries its elements' errors in proportion.", "The states at the Fermi level are averaged over about 0.1 eV.", "A label such as As1 counts that element's sites, in the structure's order.", "The formation energy is relative to fcc Pt, fcc Cu and black As (not its usual form).", "Our list of phases has no other structure of this formula, so none was compared."], "values": {"formation_energy_eV_per_atom": -0.393, "energy_above_hull_meV_per_atom": 53, "cohesive_energy_eV_per_atom": 4.05, "band_gap_eV": 0.0, "states_at_fermi_level_per_eV_per_atom": 0.31, "unenhanced_sommerfeld_coefficient_mJ_per_K2_per_mol_of_atoms": 0.74, "density_g_per_cm3": 9.58, "volume_Å3_per_atom": 18.03, "magnetic_order": "none", "formation_energy_with_spin_orbit_eV_per_atom": -0.389, "band_gap_with_spin_orbit_eV": 0.0, "states_at_fermi_level_with_spin_orbit_per_eV_per_atom": 0.32, "dimensions_of_bonding": 3, "is_polar": false, "nearest_neighbours_Å": {"As–As": 2.41, "Cu–As": 2.49, "Pt–As": 2.5}, "neighbours": {"Pt": "6 As (2 at 2.50, 2 at 2.51 and 2 at 2.52 Å) [PtAs₆ octahedron, angles 85 to 95°]", "Cu": "6 As at 2.49 Å [CuAs₆ octahedron, angles 86 to 94°]", "As1": "1 As at 2.41 Å and 3 Pt at 2.50 Å", "As2": "1 As at 2.43 Å, 1 Cu at 2.49 Å and 2 Pt at 2.51 and 2.52 Å"}, "lowest_mixture_of_other_formulas": [{"formula": "PtAs2", "space_group": "Pa-3", "share_of_atoms": 0.75, "formation_energy_eV_per_atom": -0.592, "structure_is_from": "the Materials Project"}, {"formula": "CuAs10", "space_group": "P-1", "share_of_atoms": 0.183, "formation_energy_eV_per_atom": -0.011, "structure_is_by_analogy": true}, {"formula": "Cu", "share_of_atoms": 0.067}], "energy_above_that_mixture_meV_per_atom": 53}, "structure": {"cell": {"a": 8.475, "c": 10.436}, "sites": [["Pt", "9d", 0.5, 0, 0.5], ["Cu", "3b", 0, 0, 0.5], ["As", "6c", 0, 0, 0.1155], ["As", "18f", 0.0111, 0.2542, 0.3733]], "relaxed_in": "r²SCAN", "before_relaxation": {"source": "a calculated one, made by putting other elements into a structure from the Materials Project or the Crystallography Open Database and relaxing it with the learned potential PET-OMat", "space_group": "R-3", "cell": {"a": 8.544, "c": 10.51}, "sites": [["Pt", "9d", 0.5, 0, 0.5], ["Cu", "3b", 0, 0, 0.5], ["As", "6c", 0, 0, 0.1165], ["As", "18f", 0.0104, 0.2544, 0.3728]]}}, "notes_on_the_results": {"notes": ["Through its 6 As, Pt shares corners with 8 Pt (Pt–As–Pt 115 to 116°) and 4 Cu. Through its 6 As, Cu shares corners with 12 Pt.", "No lower state came from starting with parallel spins."]}, "run_times": {"relaxation_and_ground_state": ["r²SCAN single point, 2 runs (12 atoms): 10 s (54 k-points, spin-polarised) and 16 s (175 k-points, light settings) on 4 vCPUs (Intel Xeon).", "r²SCAN single point, 3 runs (12 atoms): from 6 s to 10 s (both of those: 175 k-points, spin-polarised, light settings) on 16 vCPUs, summing to 24 s.", "r²SCAN relaxation (12 atoms, 196 k-points, 5 steps): 8 s on 16 vCPUs (AMD EPYC).", "r²SCAN single point with band energies (12 atoms, 250 k-points, bands at 178 k-points): 9 s on 16 vCPUs (AMD EPYC).", "r²SCAN single point with density of states (12 atoms, 108 k-points, 864-point k-mesh for the density of states): 7 s on 16 vCPUs (AMD EPYC).", "r²SCAN+SOC single point with density of states (12 atoms, 108 k-points, 864-point k-mesh for the density of states): 41 s on 16 vCPUs (AMD EPYC).", "Together these used 25 vCPU-minutes."]}}